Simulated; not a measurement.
{"formula": "CsRb2I3", "space_group": "P-3m1", "property": "refractive index and optical absorption", "method": {"name": "r²SCAN+rVV10 by independent particles, moved to HSE06's gap, without excitons, local fields, phonons or spin–orbit coupling", "program": "dft", "known_error": "In our tests on 54 crystals with direct gaps over 1.2 eV, it missed the refractive index measured below the gap by 3% on average, while Abbe numbers were about a quarter too high, and absorption near the edge was often only half the measured."}, "notes": ["The onsets rest on HSE06's gap, which is too narrow in such halides, and leave out excitons, which lower a real edge and so take back part of that error. In our tests on five, that gap lay from 1.5 eV under the measured edge of absorption to 0.3 above it.", "The remaining notes are on the crystal's structure and ground state.", "The gap of a halide in r²SCAN+rVV10 is typically 25 to 35% too narrow, by our tests.", "With spin–orbit coupling a gap in r²SCAN+rVV10 is usually too narrow, so it needn't be nearer the real one than the gap without."], "caution": "Some of these results are doubtful; see the notes after them.", "values": {"refractive_index_at_long_wavelengths": 1.7, "electronic_permittivity": 2.89, "refractive_index_at_589_nm": 1.74, "birefringence_at_long_wavelengths": 0.002, "birefringence_at_589_nm": 0.002, "abbe_number": 27, "onset_of_direct_absorption_at_1_per_μm_eV": 4.95, "onset_above_band_gap_eV": 0.02, "onset_of_direct_absorption_at_10_per_μm_eV": 5.59, "direct_absorption_at_589_nm_per_μm": 0, "efficiency_of_an_ideal_solar_cell_0.5_μm_thick_by_direct_absorption_percent": 0.0}, "structure": {"cell": {"a": 5.24, "c": 12.91}, "sites": [["Cs", "1a", 0, 0, 0], ["Rb", "2d", "1/3", "2/3", 0.3399], ["I", "1b", 0, 0, 0.5], ["I", "2d", "1/3", "2/3", 0.82]], "relaxed_in": "r²SCAN+rVV10", "starting_structure": "a calculated one from the Open Quantum Materials Database"}, "ground_state": {"method": "r²SCAN+rVV10", "program": "dft", "energy_above_hull_meV_per_atom": 15, "magnetic_order": "none"}, "notes_on_the_results": {"notes": ["Every transition is moved up by 0.52 eV, which makes the least direct gap 4.93 eV, as in HSE06. That is also its band gap.", "The transition across r²SCAN+rVV10's least direct gap, at Γ, is allowed: its Kane energy 2|p|²/m is 7.47 eV, as a mean over polarisations (7.4 across c and 7.7 along c). That is summed over the 3 transitions within about 0.03 eV of the lowest.", "The polarisations' onsets lie close together: their spread, from where one reaches 1 per μm to where all do, is 0.01 eV.", "Up to 12 eV, the mean ε₂, smoothed by 0.1 eV, has peaks of 4.7 at 7.0 eV and 4.7 at 8.7 eV.", "Spin–orbit coupling, which is left out, narrows the least direct gap by 0.34 eV, and may move the onsets by as much."]}, "run_times": {"this_property": ["HSE06 single point with band energies (6 atoms, 36 k-points, bands at 4 k-points): 20 s on 16 vCPUs (Intel Xeon).", "r²SCAN+rVV10 single point with independent-particle optics (6 atoms, 81 k-points, 89 bands, k·p interpolation between the k-points): 19 s on 4 vCPUs (AMD EPYC).", "r²SCAN+rVV10 single point with independent-particle optics (6 atoms, 81 k-points, 1 k-point for the optics, 23 empty bands): 32 s on 4 vCPUs (Intel Xeon).", "Together these used 8.7 vCPU-minutes."]}}